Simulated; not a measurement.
{"formula": "CaBi2ZrO6", "space_group": "R3", "property": "dielectric response", "method": {"name": "r²SCAN perturbation theory, at 0 K", "program": "dft", "known_error": "In our tests of r²SCAN on salts of Pb or Bi, without spin–orbit coupling, the static permittivity was typically 17% from the measured one and up to 68% (12 crystals), and no electronic permittivity under 10 was compared with a measurement."}, "notes": ["r²SCAN can greatly overstate the polar distortion of a salt of Pb or Bi, and the frequencies and the static permittivity may then be well off.", "The indices and the reflectance, at normal incidence, hold well below the gap and above the vibrations, and the polarisability is by Clausius and Mossotti's relation. A single permittivity is a mean over directions, and the single index and the reflectance follow from the mean electronic permittivity. The principal indices are listed lowest first, and the birefringence is their spread.", "Tensors have x along a and y in the plane of a and b, and a Born tensor is that of the atom at its site's listed position, with a row for each direction of the field. An element's sites are numbered in the structure's order.", "The listed frequencies are harmonic, at Γ and transverse, with each degenerate set given once. Stability away from Γ wasn't calculated.", "The static permittivity is for a cell that keeps its shape, so it leaves out any part from a piezoelectric strain.", "The remaining notes are on the crystal's structure and ground state.", "With spin–orbit coupling a gap in r²SCAN is usually too narrow, so it needn't be nearer the real one than the gap without."], "caution": "Some of these results are doubtful; see the notes after them.", "structure": {"cell": {"a": 5.932, "c": 14.879}, "sites": [["Ca", "3a", 0, 0, 0], ["Bi", "3a", 0, 0, 0.2172], ["Bi", "3a", 0, 0, 0.714], ["Zr", "3a", 0, 0, 0.5042], ["O", "9b", 0.0148, 0.4199, 0.7804], ["O", "9b", 0.0271, 0.7503, 0.6087]], "relaxed_in": "r²SCAN", "starting_structure": "a calculated one from the Alexandria database"}, "values": {"static_permittivity": 31.5, "electronic_permittivity": 5.07, "ionic_permittivity": 26.4, "refractive_index": 2.25, "principal_refractive_indices": [2.206, 2.273, 2.273], "birefringence": 0.067, "reflectance_below_the_gap": 0.148, "electronic_polarisability_Å3_per_formula_unit": 20.8, "static_permittivity_tensor": [[35.3, 0, 0], [0, 35.3, 0], [0, 0, 23.8]], "electronic_permittivity_tensor": [[5.17, 0, 0], [0, 5.17, 0], [0, 0, 4.87]], "born_charges_e": [{"site": "Ca", "mean": 2.57, "tensor": [[2.65, 0.11, 0], [-0.11, 2.65, 0], [0, 0, 2.42]]}, {"site": "Bi1", "mean": 4.59, "tensor": [[4.97, -0.51, 0], [0.51, 4.97, 0], [0, 0, 3.84]]}, {"site": "Bi2", "mean": 4.28, "tensor": [[4.08, 0.44, 0], [-0.44, 4.08, 0], [0, 0, 4.68]]}, {"site": "Zr", "mean": 4.75, "tensor": [[4.99, 0.21, 0], [-0.21, 4.99, 0], [0, 0, 4.28]]}, {"site": "O1", "mean": -2.77, "tensor": [[-3.37, -0.49, 0.48], [-0.69, -2.54, -0.74], [0.62, -0.76, -2.4]]}, {"site": "O2", "mean": -2.63, "tensor": [[-1.98, 0.16, -0.25], [0.53, -3.23, -0.75], [-0.35, -0.62, -2.67]]}], "infrared_active_frequencies_cm-1": [75, 107, 140, 149, 216, 235, 247, 251, 261, 283, 318, 325, 380, 445, 455, 484, 526, 647], "permittivity_that_each_adds": [6.37, 0.01, 6.49, 3.29, 0.78, 2.69, 0.04, 0.13, 0.27, 2.45, 0.71, 1.76, 0.36, 0.19, 0.15, 0.72, 0.0, 0.0], "other_optical_frequencies_cm-1": [], "highest_polar_longitudinal_frequency_cm-1": 649}, "ground_state": {"method": "r²SCAN", "program": "dft", "energy_above_hull_meV_per_atom": 46, "magnetic_order": "none"}, "notes_on_the_results": {"notes": ["The k-mesh may be coarse for the vibrations. It wasn't refined further, since a small error in their forces would change the static permittivity by under 4%.", "Of the 26.4 that the ions add to the mean permittivity, 6.49 comes from the vibration at 140 cm⁻¹ (kinetic energy 42% Bi, 29% O and 23% Zr), 6.37 from that at 75 cm⁻¹ (84% Bi) and 3.29 from that at 149 cm⁻¹ (53% O, 24% Bi and 15% Zr). The polar vibrations' mean frequency, weighted by what each adds and taken over inverse squares, is 123 cm⁻¹.", "The lowest optical vibration's kinetic energy is 84% Bi, and the highest one's 100% O.", "The remaining notes are on the crystal's structure and ground state.", "Without spin–orbit coupling, a wide gap in r²SCAN of an oxide of Bi is typically within about 10% of the measured edge of absorption."]}, "run_times": {"this_property": ["r²SCAN DFPT Γ-point phonons, permittivity and Born charges with their ground state (10 atoms, 4×4×4 k-mesh, further k-points of its own for the field's response): 24 s on 16 vCPUs (Intel Xeon)."]}}